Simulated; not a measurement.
{"formula": "Y2RhAuC", "space_group": "P4/mmm", "property": "Mössbauer parameters", "of": {"nucleus": "197Au"}, "method": {"name": "r²SCAN", "program": "dft", "known_error": "Those of linear gold(I) were 11 to 38% too small, and those of square-planar gold(III) up to 1.9 mm/s off, most of all where the measured one is near zero."}, "notes": ["Spin–orbit coupling is left out, which can move the gradients at and beside Au. In our tests it moved some heavy elements' by next to nothing, and Bi's in Bi₂Se₃ by over half.", "The line was fitted to shifts from −1.47 to +2.45 mm/s, so one outside that range may be further off."], "structure": {"cell": {"a": 4.988, "c": 3.847}, "sites": [["Y", "2e", 0, 0.5, 0.5], ["Rh", "1a", 0, 0, 0], ["Au", "1c", 0.5, 0.5, 0], ["C", "1b", 0, 0, 0.5]], "relaxed_in": "r²SCAN", "starting_structure": "a calculated one from the Alexandria database"}, "values": {"sites": {"Au": {"isomer_shift_mm_per_s": null, "quadrupole_splitting_mm_per_s": -0.74, "Vzz_1e21_V_per_m2": -7.0, "asymmetry": 0, "Vzz_axis": "along c"}}}, "ground_state": {"method": "r²SCAN", "program": "dft", "energy_above_hull_meV_per_atom": 14, "magnetic_order": "none"}, "notes_on_the_results": {"notes": ["The parameters are for atoms at rest. Velocities are for the γ ray of 77.3 keV. The splitting has the sign of eQVzz, for the ground level's tabulated quadrupole moment Q of +547 mb (Stone, IAEA, INDC(NDS)-0833, 2021).", "At Au the isomer shift comes out as +5.67 mm/s.", "By Löwdin's projections in the DFT code, Au's d orbitals hold 9.65 electrons, and dxy + dx²−y² − (dxz + dyz)/2 − dz² is +0.03, with z along the axis of Vzz. These counts move charge from anions to cations, so they compare only between sites with like neighbours, and to about 0.03 electron. A positive imbalance makes Vzz more positive, but uneven p orbitals, which aren't counted, often outweigh it.", "The isomer shift is against a source in Pt, from the density at the nucleus by a straight line that is fitted to the measured shifts of 12 sites. It misses those by nearly a fifth of their range, so the shift isn't given as a value."]}, "run_times": {"this_property": ["r²SCAN single point with electric field gradients (5 atoms, 4,032 k-points): 61 s on 4 vCPUs (Intel Xeon).", "r²SCAN single point with electric field gradients on a coarser k-mesh as a check (5 atoms, 1,944 k-points): 34 s on 4 vCPUs (Intel Xeon).", "r²SCAN single point (5 atoms, 882 k-points): 14 s on 4 vCPUs (AMD EPYC).", "Together these used 7.3 vCPU-minutes."]}}